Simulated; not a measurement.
{"series": "dissociative adsorption, as the site changes (reaction: Mg(C₅H₅)₂(g) → MgC₅H₅* + C₅H₅*; crystal: GaN; face: (11-20); cover of the other sites: none)", "what_changes": "the site", "about": "These values are gathered from the members' own records, and the series may have further members that aren't given here. A pair of members is compared in the methods that have both. The methods disagree on it if two put it in opposite orders, each by more than any stated margin, and it's otherwise too close to tell if one is within that margin. Signs are counted likewise. A percentage is null where the mean size is within the margin. Agreement between methods doesn't show that they're right.", "quantities": [{"quantity": "the adsorption energy, in eV", "methods_and_checks": ["Plane-wave PAW DFT on slabs in the DFT code, with no zero-point terms. A learned potential proposed the structures, r²SCAN+rVV10 converged them, and any other method is a single point on those. This sort of step missed our check against measurements. Against 3 measured activation energies of hydrides' and HCl's sticking on Si(001) and Ge(001), with zero-point terms added and the lowest of our mechanisms for each, r²SCAN+rVV10 was off by 0.33 eV on average (98% of their mean size), and too low in each. On the same structures the error was 0.26 eV (77%) in HSE06-D3(BJ), 0.21 eV (62%) in rev-vdW-DF2, 0.19 eV (57%) in RPBE. An apparent activation energy of sticking is only a rough measure of the saddle's energy from the gas. RPBE has no dispersion term, so can put a state that dispersion binds, as it does a large adsorbed molecule, far too high. The methods' agreement is therefore also counted without it."], "members": [{"member": "at two bonded surface atoms (bare Ga and bare N)", "note": "Its own record lists a doubt. Its path starts with one bond already parted, for which no saddle was located. ", "r²SCAN+rVV10": -1.88, "HSE06-D3(BJ)": -2.11, "rev-vdW-DF2": -1.62, "RPBE": 0.03, "ωB97M-V": -1.98}, {"member": "at two top atoms that face each other across a trough (bare Ga and bare N)", "note": "Its own record lists a doubt. Its path starts with one bond already parted, for which no saddle was located. ", "r²SCAN+rVV10": -1.88, "HSE06-D3(BJ)": -2.11, "rev-vdW-DF2": -1.62, "RPBE": 0.03, "ωB97M-V": -1.98}], "agreement": {"margin": 0.03, "all methods but RPBE": {"on_each_member's_sign": {"agree": 2, "disagree": 0}, "on_each_pair's_order": {"agree": 0, "disagree": 0, "too_close_to_tell": 1}}, "all methods": {"on_each_member's_sign": {"agree": 0, "disagree": 0, "too_close_to_tell": 2}, "on_each_pair's_order": {"agree": 0, "disagree": 0, "too_close_to_tell": 1}}, "HSE06-D3(BJ) against r²SCAN+rVV10": {"on_each_member's_sign": {"agree": 2, "disagree": 0}, "on_each_pair's_order": {"agree": 0, "disagree": 0, "too_close_to_tell": 1}, "mean_difference": -0.23, "mean_absolute_difference_as_percent_of_the_mean_size": 12.2, "mean_absolute_difference_in_changes_between_members_as_percent_of_their_mean_size": null}, "rev-vdW-DF2 against r²SCAN+rVV10": {"on_each_member's_sign": {"agree": 2, "disagree": 0}, "on_each_pair's_order": {"agree": 0, "disagree": 0, "too_close_to_tell": 1}, "mean_difference": 0.26, "mean_absolute_difference_as_percent_of_the_mean_size": 13.8, "mean_absolute_difference_in_changes_between_members_as_percent_of_their_mean_size": null}, "ωB97M-V against r²SCAN+rVV10": {"on_each_member's_sign": {"agree": 2, "disagree": 0}, "on_each_pair's_order": {"agree": 0, "disagree": 0, "too_close_to_tell": 1}, "mean_difference": -0.1, "mean_absolute_difference_as_percent_of_the_mean_size": 5.3, "mean_absolute_difference_in_changes_between_members_as_percent_of_their_mean_size": null}, "RPBE against r²SCAN+rVV10": {"on_each_member's_sign": {"agree": 0, "disagree": 0, "too_close_to_tell": 2}, "on_each_pair's_order": {"agree": 0, "disagree": 0, "too_close_to_tell": 1}, "mean_difference": 1.91, "mean_absolute_difference_as_percent_of_the_mean_size": 101.6, "mean_absolute_difference_in_changes_between_members_as_percent_of_their_mean_size": null}}}]}